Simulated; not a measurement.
{"formula": "CuCdAlTe3", "space_group": "Cm", "property": "point defect", "of": {"defect": "Cd vacancy"}, "method": {"name": "r²SCAN+rVV10 supercell at one k-point, searched from several starting structures in PBEsol, corrected for its size, and set against HSE06's band edges", "program": "VASP 6.6.1, with our DFT code for the band edges and the permittivity, and pydefect 0.10.1 for the correction", "known_error": "This sort of defect wasn't checked systematically, but donors' levels deeper than 0.1 eV were 0.4 eV from measured ones on average, and anion vacancies' 0.6 eV; formation energies were 0.5 eV off for Schottky and Frenkel pairs, nearly all in halides, and a like calculation of neutral oxygen vacancies was 0.8 eV off."}, "notes": ["Charges from +2 to −2 were calculated, in a supercell of 48 atoms whose images lie 10.7 Å apart. There, at one mean-value k-point, away from Γ, VASP relaxed 26 defect structures with PBEsol, and then, with r²SCAN+rVV10, the best at each charge that the defect held. A relaxation stops, often at its first step in the second functional, once it is predicted to gain under 4 meV more in the first or 8 meV in the second, and that gain is counted. One that runs out of steps may have up to 50 meV left. The size correction (after Kumagai and Oba) uses a static permittivity of 10.5 to 10.7 by axis.", "The remaining notes are on the crystal's structure and ground state.", "r²SCAN+rVV10 puts Cu's and Ag's filled d levels too high, so such a compound's gap is typically 0.6 to 1.1 eV too narrow, and can close."], "caution": "Some of these results are doubtful; see the notes after them.", "values": {"host_band_gap_eV": 1.51, "stable_charges": [0, -1, -2], "transition_levels": [{"charges": "0/-1", "above_valence_band_eV": 0.11, "below_conduction_band_eV": 1.41}, {"charges": "-1/-2", "above_valence_band_eV": 0.55, "below_conduction_band_eV": 0.96}], "formation_energy_with_fermi_level_at_valence_band_top_eV": {"0": 1.01, "-1": 1.11, "-2": 1.67}, "formation_energy_with_fermi_level_in_mid_gap_eV": 0.15, "growth_for_these_energies": {"favours_the_defect": "most", "chemical_potentials_from_elements_at_0_K_eV": {"Cd": -1.03}, "in_equilibrium_with": ["the phases into which the crystal would decompose, in its place", "elemental Te", "solid CdTe from the Materials Project"]}, "opposite_growth": {"chemical_potentials_from_elements_at_0_K_eV": {"Cd": -0.7}, "in_equilibrium_with": ["the phases into which the crystal would decompose, in its place", "elemental Cu", "solid CuAlTe₂ from the Materials Project", "solid CdAl₂Te₄ from the Materials Project"], "adds_to_formation_energy_eV": 0.34}, "unpaired_electrons": {"0": 0, "-1": 1, "-2": 0}}, "structure": {"cell": {"a": 14.451, "b": 4.342, "c": 6.21, "beta": 115.33}, "sites": [["Cu", "2a", 0, 0, 0], ["Cd", "2a", 0.3326, 0, 0.3168], ["Al", "2a", 0.6598, 0, 0.6341], ["Te", "2a", 0.1513, 0, 0.8802], ["Te", "2a", 0.5046, 0, 0.2199], ["Te", "2a", 0.8347, 0, 0.606]], "relaxed_in": "r²SCAN+rVV10", "starting_structure": "a calculated one, made by putting other elements into a structure from the Materials Project or the Crystallography Open Database and relaxing it with the learned potential PET-OMat"}, "ground_state": {"method": "r²SCAN+rVV10", "program": "our DFT code", "energy_above_hull_meV_per_atom": 16, "magnetic_order": "none"}, "repeats": [{"of": "the study of a defect", "report": ["With r²SCAN+rVV10, our DFT code recomputed the charge states that are stable or nearly so, on VASP's structures, with its own PAW files and elemental energies. The conditions of growth, the permittivity and HSE06's shift of the band edges weren't recomputed. Our DFT code's orbitals weren't examined, so VASP's runs decide which states count, and which of them move with a band edge. VASP's values are in brackets. Counting from the valence-band top, it has (0/−1) at 0.11 eV (0.11 eV); (−1/−2) at 0.54 eV (0.55 eV). The defect's formation energy in mid-gap is 0.17 eV (0.15 eV), and its emission peaks at 0.89 eV (0.89 eV). The band is 0.15 eV wide (0.15 eV) at 300 K. The light is that of the transition that was picked from VASP's levels, and its relaxation is 0.08 eV (0.07 eV).", "VASP finds no donor level, and the states that our DFT code repeated give none.", "The light's figures are only for information in both codes.", "The repeat doesn't remove any doubt that the notes give."], "run_times": {"this_calculation": ["Our DFT code, r²SCAN+rVV10 single point, 5 runs (1 k-point): from 28 s (47 atoms) to 62 s (47 atoms, spin-polarised, charged cell) on 4 vCPUs (AMD EPYC), summing to 3.1 min.", "pydefect, finite-size charge corrections, 3 runs: 2 s each on 4 vCPUs (Intel Xeon), summing to 6 s.", "Our DFT code, r²SCAN+rVV10 single point with band energies, 2 runs (6 atoms, 135 k-points): 15 s (bands at 4 k-points) and 19 s (bands at 26 k-points) on 4 vCPUs (AMD EPYC).", "Together these used 15 vCPU-minutes."]}}], "notes_on_the_results": {"notes": ["Aligned by the mean electrostatic potential, HSE06's valence-band top lies 0.43 eV below r²SCAN+rVV10's, and its conduction-band bottom 0.10 eV above r²SCAN+rVV10's, whose gap is 0.98 eV with the supercell's settings. These values leave out spin–orbit coupling, which narrows the ground state's gap by 0.10 eV. Unless it is said below, a deep level stays put while those edges move, so its depth changes by that edge's shift.", "At a charge of −2, its 4 nearest Te (at first 2.80 to 2.85 Å away) move about 0.3 Å inwards. At a charge of −1, with one unpaired electron, its 4 nearest Te (at first 2.80 to 2.85 Å away) move about 0.3 Å inwards. At a charge of 0, its 4 nearest Te (at first 2.80 to 2.85 Å away) move about 0.3 Å inwards.", "These energies put the crystal 16 meV per atom above its competing phases of other formulas, which is within the functional's error, so it is taken as level with them, which narrows the chemical potentials' range or fixes them.", "The following capture's numbers are only for information, and aren't settled, since its level may in truth be shallow. At a charge of −1 the defect can capture an electron from the conduction-band bottom, which frees 0.96 eV. The atoms then move, by 1.1 amu^½ Å in mass-weighted distance, and give 0.07 eV to phonons, so the emission peaks at 0.89 eV. Of that relaxation, 0.05 eV is the correction for the cell's size, mostly for the ions' polarisation beyond it. The motion and its forces are only those within the cell. They relax too little within the cell for the phonons' energy to be told from noise, but by a classical estimate the band is 0.15 eV wide at half its height at 300 K. As it came, that energy is 29 meV, for a Huang–Rhys factor of 2.6, which is only for information. The two states' parabolas cross 2.6 eV up, which is the classical barrier to capture without light. Any error in HSE06's gap passes into these energies.", "At a charge of +2 at least one starting structure didn't settle, or rearranged the whole cell, and is left out. At a charge of 0 or above, the vacancy's holes can bond the anions around it in many ways. So further starting structures brought those anions together, or moved one towards the empty site. The most promising new structures, if any, were also relaxed in r²SCAN+rVV10, and count where it finds them clearly lower. A still lower one isn't ruled out.", "These further numbers aren't settled. At a charge of −1 the search for a trapped hole found one that is bound by 0.39 eV, but only 13% of it lies on its leading atom. The distortion that traps the hole costs 0.07 eV, so that its light would peak at 1.05 eV.", "With the Fermi level at the valence-band top, the formation energy is 3.06 eV at a charge of +2. By these runs that charge is never stable, and in a larger cell the defect may not keep it.", "With the Fermi level less than 0.68 eV below the conduction-band bottom its energy is below zero, so it would form until it had pushed the Fermi level back.", "The level (0/−1) lies inside r²SCAN's own valence band, and would leave the gap if it moved with that edge to HSE06's. The depth of the level (−1/−2) is nearly all the valence-band top's move to HSE06's and the size correction, so it may in truth be shallow."]}, "run_times": {"this_property": ["Our DFT code, r²SCAN single point, 2 runs (6 atoms): 11 s (48 k-points) and 22 s (243 k-points) on 4 vCPUs (AMD EPYC).", "Our DFT code, r²SCAN single point with band energies, 3 runs (6 atoms): from 10 s (48 k-points, bands at 5 k-points) to 23 s (48 k-points, bands at 110 k-points) on 4 vCPUs (AMD EPYC), summing to 46 s.", "Our DFT code, HSE06 single point with band energies (6 atoms, 72 k-points, bands at 1 k-point): 59 s on 16 vCPUs (AMD EPYC).", "Our DFT code, r²SCAN DFPT Γ-point phonons, permittivity and Born charges with their ground state (6 atoms, 135 k-points, further k-points of its own for the field's response): 52 s on 16 vCPUs (AMD EPYC).", "pydefect, finite-size charge corrections, 27 runs: 2 to 4 s each on 4 vCPUs, summing to 61 s.", "Its runs, timed or not, include those on the perfect crystal, and any on an element, but not those behind its hull of competing phases."]}}